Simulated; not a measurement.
{"formula": "KPbIF2", "space_group": "Cmcm", "property": "band gap", "method": {"name": "HSE06, without phonons or spin–orbit coupling, but for the values that name the coupling", "program": "dft", "known_error": "In our tests on ten halides of Tl or Pb, HSE06 without spin–orbit coupling missed the measured gap by 0.3 eV on average, either way."}, "notes": ["The change that spin–orbit coupling makes to the gap is from HSE06 made self-consistent with it.", "In our tests on five halides of Tl or Pb, HSE06's gap with the coupling was 0.4 to 1.0 eV narrower than the measured one.", "Coordinates of k are in the reciprocal axes of the conventional cell."], "structure": {"cell": {"a": 6.23, "b": 13.409, "c": 5.973}, "sites": [["K", "4c", 0, 0.0965, 0.25], ["Pb", "4c", 0, 0.4055, 0.25], ["I", "4c", 0, 0.7571, 0.25], ["F", "8e", 0.2827, 0, 0]], "relaxed_in": "r²SCAN", "starting_structure": "a calculated one from the Open Quantum Materials Database"}, "values": {"band_gap_eV": 4.15, "gap_type": "indirect", "valence_top_at": "zone-boundary point k = (0.5, 0.5, 0.5)", "conduction_bottom_at": "zone-boundary point k = (0, 1, 0)", "least_direct_gap_eV": 4.37, "least_direct_gap_at": "zone-boundary point k = (0, 1, 0)", "band_gap_with_spin_orbit_eV": 3.62, "least_direct_gap_with_spin_orbit_eV": 3.67}, "ground_state": {"method": "r²SCAN", "program": "dft", "energy_above_hull_meV_per_atom": 0, "band_gap_eV": 3.65, "band_gap_with_spin_orbit_eV": 3.11, "magnetic_order": "none"}, "run_times": {"this_property": ["HSE06 single point with band energies, 2 runs (10 atoms): 10 s (3×3×3 k-mesh, bands at 3 k-points) and 23 s (36 k-points, bands at 5 k-points) on 16 vCPUs (Intel Xeon).", "HSE06+SOC single point with band energies (10 atoms, 3×3×3 k-mesh, bands at 3 k-points): 40 s on 16 vCPUs (AMD EPYC).", "Together these used 19 vCPU-minutes."]}}